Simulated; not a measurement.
{"formula": "Ca2MnO3", "space_group": "Immm", "property": "band gap and magnetic moments under pressure", "method": {"name": "r²SCAN+U (U = 1.7 eV on Mn), from cells of slightly less and more volume with the shape and atoms relaxed, at 0 K", "program": "dft", "known_error": "In our tests of r²SCAN on nine mostly stiff crystals without moments, the gap's dE/d ln V was on average 1.0 eV from the measured one and its dE/dP 7 meV per GPa, though a soft crystal's error per GPa can be many times that, and those tests say nothing of a magnet's slopes."}, "notes": ["The remaining notes are on the crystal's structure and ground state.", "In our tests on oxides of divalent Mn or Ni, the gap in r²SCAN with a U was mostly too narrow, by up to 1.8 eV.", "r²SCAN+U can choose the wrong magnetic order, or give one to a crystal that really has none."], "caution": "Some of these results are doubtful; see the notes after them.", "values": {"gap_slope_with_pressure_meV_per_GPa": null, "gap_slope_with_log_volume_eV": null, "least_direct_gap_slope_with_log_volume_eV": null, "log_moment_slope_with_log_volume": 0.1, "hydrostatic_bulk_modulus_GPa": 128}, "structure": {"cell": {"a": 3.298, "b": 4.71, "c": 9.873}, "sites": [["Ca", "4i", 0, 0, 0.3349], ["Mn", "2a", 0, 0, 0], ["O", "2d", 0.5, 0, 0.5], ["O", "4j", 0.5, 0, 0.1582]], "relaxed_in": "r²SCAN+U (U = 1.7 eV on Mn)", "starting_structure": "a calculated one from the Alexandria database"}, "ground_state": {"method": "r²SCAN+U", "program": "dft", "energy_above_hull_meV_per_atom": 21, "band_gap_eV": 3.4, "magnetic_order": "antiferromagnetic"}, "notes_on_the_results": {"notes": ["With 2% less and more volume (steps of 0.02 in ln V), and the shape and atoms relaxed, in the same magnetic order, the pressure changes by +2.67 and −2.45 GPa, which is a bulk modulus of 128 GPa. Each 1% of volume changes a by 0.32%, b by 0.36% and c by 0.33%.", "The r²SCAN+U gap changes by +16 meV when squeezed and by −79 meV when stretched. Those make no single slope. The squeezed side alone gives a dE/d ln V of −0.80 eV and the stretched side −3.94, and neither counts as a result.", "The least direct gap changes by −66 meV when squeezed and by −73 meV when stretched. Those make no single slope. The squeezed side alone gives a dE/d ln V of 3.32 eV and the stretched side −3.66, and neither counts as a result.", "The integral of the spin density's size, which is 0.81 μB per atom, changes by −0.19% when squeezed and by +0.19% when stretched, so d ln m/d ln V is 0.10."]}, "run_times": {"this_property": ["r²SCAN+U relaxation in a fixed cell, 7 runs (12 atoms, 256 k-points, spin-polarised): from 11 s (2 steps) to 60 s (4 steps) on 16 vCPUs (AMD EPYC), summing to 2.7 min.", "r²SCAN+U single point with band energies, 3 runs (12 atoms, 256 k-points, bands at 77 k-points, spin-polarised): 15 to 18 s each on 16 vCPUs (AMD EPYC), summing to 49 s.", "Together these used 57 vCPU-minutes."]}}